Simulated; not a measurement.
{"material": "amorphous Si₃N₄", "defect": "interstitial H", "method": "These results are calculated by density functional theory, in the hybrid HSE06 unless a key names another functional. The film is modelled by 6 periodic cells, with no surface, which were chosen from 32 for a low energy, a wide gap and few dangling bonds. First learned NEP potentials quenched them from the melt at about 20 K/ps and a chosen density, with springs against gas molecules, and the learned PET-MAD-S 1.6 annealed those. r²SCAN then aged each by keeping whichever of over 100 local disturbances lowered it, and r²SCAN+rVV10 relaxed it to zero stress. Plain r²SCAN then relaxed its atoms once more. Each site is a random hollow of a cell. The film only relaxes about the defect, and isn't melted or annealed with it, so an impurity that was there during growth may be bonded otherwise. The search can move the defect by a bond or more, and to another place at each charge. Our plane-wave PAW DFT code relaxed each charge at fixed volume and spin, first in r²SCAN (500 eV) from distorted starts and from the neighbouring charges' structures, and then in HSE06 (450 eV) from the best of those, at Γ. Spin–orbit coupling and zero-point motion are left out. Charged cells have Kumagai and Oba's correction, and vertical levels that of Gake et al., both in our own code, with the film's dielectric constants from perturbation theory in r²SCAN, at Γ in one to three of its cells.", "known_error": "In our tests, mostly on vacancies, H and main-group guests in oxides and nitrides, a site's thermodynamic level in HSE06 moved by 0.05 eV in VASP at the same structures (root mean square), by 0.2 in a cell four times as large, and by 0.2 with 60% more starts, which moved a mean of six sites by 0.1. Most hardly moved, and a few by 1 eV or more. Those starts moved HSE06's vertical levels by 0.4 eV, and formation energies in both HSE06 and r²SCAN by 0.2, apart from two sites in Si₃N₄. Where we compared them, HSE06's gaps of such cells lay from about 1.5 eV under measured ones (SiO₂ and AlN) to about 1 over (Nb₂O₅), so whether a level near an edge is in a real film's gap isn't settled.", "check_against_measurements": "We found no measured level of an identified defect in an amorphous nitride. In HSE06, eleven vertical levels in amorphous oxides were 0.9 eV from measured absorption, photoemission and detrapping energies (root mean square), which misses our bar of 0.6, though an absorption also has the attraction that these leave out. The error in a change was 1.2 eV, against 2.1 for predicting none. HSE06's thermodynamic levels in two silicate glasses failed against redox potentials in melts: under 80% of pairs were in order, and changes were worse than predicting none. A melt compensates each charge and these cells don't, and the errors follow the defect's charge, by about 1 eV for each unit.", "definitions": "A level is the Fermi level at which two relaxed charges are equal in energy, whatever barrier lies between them. A vertical level keeps the atoms of its first charge, and has no attraction between electron and hole. Each method's edges are its own highest filled and lowest empty levels of the same cell with nothing added. They can be tail states, and they and the film's own traps can lie on the miscoordinated atoms that a fast quench leaves. U is the level at which a charge gains an electron less that at which it loses one. It is given only at sites where every carrier is on or beside the defect, so its mean needn't be the difference of the mean levels. A carrier counts as spread if under about half of it lies in a sphere of 15 atoms' volume. So small a cell can't hold a shallow, hydrogen-like state. A state with no unpaired electron is spin-restricted. Each method has its own state of each charge, which is the lowest that it found, except that one with a spread carrier has to be 0.7 eV lower to count, and one with a carrier trapped elsewhere 0.5 eV. Charges that weren't tried can be lower, as the film itself can trap further carriers. A bond is any contact within 0.45 Å of the covalent radii's sum that no third atom bridges at over 80°. Formation energies have the Fermi level at the method's own valence edge, and exchange atoms with H₂ molecules. They leave out what the glass itself gained, where undoing the defect shows a gain. An atom's spin or share is that in its Voronoi cell.", "charges_tried": ["+1", "0", "−1"], "site": "12 of 12", "place_angstrom": [9.63, 7.23, 8.72], "the_host_cells_atoms_by_number_of_bonds_in_r2scan": {"N": {"2": 1, "3": 60, "4": 3}, "Si": {"4": 46, "5": 2}}, "structure_before_relaxing_made_from_the_r2scan_host": {"lattice_angstrom": [[10.866, -0.088, 0.295], [-0.088, 10.494, 0.04], [0.295, 0.04, 10.724]], "positions_angstrom": {"N1": [0.56, 8.47, 8.02], "N2": [6.77, 1.31, 4.65], "N3": [5.46, 4.02, 6.15], "N4": [11.08, 0.32, 6.67], "N5": [6.6, 5.44, 7.87], "N6": [0.58, 2.93, 6.94], "N7": [1.44, 10.17, 0.39], "N8": [7.88, 6.0, 10.3], "N9": [8.5, 2.17, 2.71], "N10": [9.16, 0.1, 4.57], "N11": [7.4, 5.54, 5.11], "N12": [8.8, 4.0, 6.97], "N13": [10.14, 1.67, 0.5], "N14": [2.56, 9.46, 6.2], "N15": [0.53, 8.18, 5.36], "N16": [10.78, 8.97, 2.85], "N17": [2.85, 3.93, 5.92], "N18": [7.27, 5.29, 2.46], "N19": [3.77, 9.6, 8.88], "N20": [6.74, 8.08, 8.52], "N21": [9.9, 2.83, 4.82], "N22": [2.49, 5.02, 10.79], "N23": [3.82, 8.86, 0.98], "N24": [2.73, 0.16, 2.77], "N25": [8.17, 10.1, 2.03], "N26": [4.64, 6.51, 2.17], "N27": [5.17, 9.72, 3.69], "N28": [9.37, 2.07, 8.68], "N29": [5.74, 4.02, 1.01], "N30": [5.74, 1.39, 2.04], "N31": [5.2, 10.49, 7.02], "N32": [3.22, 2.82, 1.86], "N33": [2.08, 2.42, 10.16], "N34": [2.97, 1.57, 7.5], "N35": [4.16, 4.04, 8.75], "N36": [0.48, 3.46, 2.01], "N37": [10.99, 0.88, 2.86], "N38": [0.36, 0.39, 8.91], "N39": [8.87, 3.8, 0.54], "N40": [10.94, 6.4, 10.22], "N41": [3.0, 8.14, 3.52], "N42": [2.31, 6.0, 8.01], "N43": [2.71, 6.46, 5.18], "N44": [4.73, 4.79, 3.91], "N45": [5.19, 7.09, 4.96], "N46": [8.89, 6.88, 6.83], "N47": [2.33, 7.55, 10.11], "N48": [9.02, 7.32, 1.6], "N49": [9.65, 6.61, 4.09], "N50": [7.03, 9.1, 5.88], "N51": [7.68, 1.71, 10.8], "N52": [6.64, 2.66, 8.36], "N53": [9.05, 9.47, 7.54], "N54": [0.88, 6.53, 1.98], "N55": [0.31, 5.39, 5.89], "N56": [9.08, 8.6, 9.98], "N57": [6.46, 8.27, 0.68], "N58": [6.57, 10.36, 9.38], "N59": [4.82, 1.87, 10.21], "N60": [4.96, 6.52, 9.99], "N61": [7.26, 7.85, 3.43], "N62": [4.25, 1.96, 4.33], "N63": [1.7, 2.18, 4.42], "N64": [8.2, 1.24, 6.52], "Si65": [0.89, 9.34, 6.56], "Si66": [2.95, 9.13, 10.43], "Si67": [10.32, 6.74, 5.67], "Si68": [1.88, 3.47, 0.88], "Si69": [6.73, 0.32, 6.06], "Si70": [2.07, 5.41, 6.33], "Si71": [3.76, 9.37, 2.68], "Si72": [5.75, 5.49, 5.22], "Si73": [10.85, 1.45, 8.01], "Si74": [4.27, 3.53, 5.05], "Si75": [6.41, 1.53, 9.67], "Si76": [9.79, 2.87, 1.7], "Si77": [5.62, 3.99, 7.84], "Si78": [1.17, 6.35, 0.41], "Si79": [3.48, 2.45, 9.13], "Si80": [1.11, 10.22, 2.11], "Si81": [9.62, 10.22, 3.07], "Si82": [3.46, 5.54, 9.41], "Si83": [9.39, 6.96, 10.65], "Si84": [1.24, 7.14, 8.8], "Si85": [5.44, 9.52, 8.44], "Si86": [6.53, 6.42, 9.26], "Si87": [8.01, 6.3, 3.68], "Si88": [8.48, 1.75, 4.43], "Si89": [5.54, 5.07, 2.37], "Si90": [2.92, 1.78, 3.28], "Si91": [7.44, 4.7, 0.83], "Si92": [7.69, 8.43, 1.91], "Si93": [6.12, 8.46, 4.52], "Si94": [4.84, 7.47, 0.77], "Si95": [11.19, 2.34, 3.77], "Si96": [7.95, 5.44, 6.74], "Si97": [9.18, 2.37, 10.31], "Si98": [10.43, 7.3, 2.68], "Si99": [4.79, 2.54, 1.08], "Si100": [10.35, 3.78, 6.24], "Si101": [3.87, 6.66, 3.83], "Si102": [8.17, 2.56, 7.61], "Si103": [7.41, 8.99, 9.97], "Si104": [7.93, 8.29, 7.11], "Si105": [7.45, 1.14, 1.7], "Si106": [10.16, 9.35, 8.9], "Si107": [2.25, 8.09, 5.03], "Si108": [3.48, 10.44, 7.3], "Si109": [5.49, 0.96, 3.66], "Si110": [2.04, 2.47, 6.17], "Si111": [0.99, 1.05, 10.33], "Si112": [9.46, 0.06, 6.2], "H113": [9.63, 7.23, 8.72]}}, "gap_in_hse06_ev": 3.91, "gap_in_r2scan_ev": 3.02, "levels": [{"charges": "+1/0", "above_valence_edge_in_hse06_ev": 2.74, "below_conduction_edge_in_hse06_ev": 1.17, "above_valence_edge_in_r2scan_ev": 2.03, "notes_on_hse06": ["Here a carrier lies mainly on the film's atoms beyond the defect's first neighbours at charge 0, in a trap that the film has anyway or that the defect made."]}, {"charges": "0/−1", "above_valence_edge_in_hse06_ev": 2.26, "below_conduction_edge_in_hse06_ev": 1.65, "above_valence_edge_in_r2scan_ev": 1.68, "notes_on_hse06": ["Here a carrier lies mainly on the film's atoms beyond the defect's first neighbours at charge 0, in a trap that the film has anyway or that the defect made."]}, {"charges": "+1/−1", "above_valence_edge_in_hse06_ev": 2.5, "below_conduction_edge_in_hse06_ev": 1.41, "above_valence_edge_in_r2scan_ev": 1.86}], "states_in_hse06": [{"charge": "+1", "unpaired_electrons": 0, "carriers": "on or beside the defect", "lowest_of_the_charges_tried_at_fermi_levels": "below 2.50 eV", "formation_energy_in_hse06_ev": -1.9, "formation_energy_in_r2scan_ev": -1.25, "correction_included_in_hse06_ev": 0.25, "bonds_of_the_added_H": "N at 1.02 Å", "unpaired_electrons_tried_in_either_method": [0], "starts": {"HSE06": 1, "r²SCAN": 21}, "largest_force_ev_per_angstrom": 0.03, "relaxed_positions_of_atoms_that_moved_over_0.15_angstrom": {"N47": [2.21, 7.64, 10.15], "H113": [10.69, 5.31, 9.9]}}, {"charge": "0", "unpaired_electrons": 1, "carriers": "some trapped elsewhere in the film", "formation_energy_in_hse06_ev": 0.84, "formation_energy_in_r2scan_ev": 0.78, "bonds_of_the_added_H": "N at 1.02 Å", "atoms_with_most_spin": [{"atom": "Si85", "spin": 0.56, "from_the_added_atom_angstrom": 6.9, "bonds": "N at 1.75, N at 1.78, N at 1.79 Å"}, {"atom": "N20", "spin": 0.13, "from_the_added_atom_angstrom": 4.7, "bonds": "Si at 1.71, Si at 1.74, Si at 1.74 Å"}, {"atom": "N19", "spin": 0.11, "from_the_added_atom_angstrom": 5.8, "bonds": "Si at 1.76, Si at 1.78, Si at 1.78 Å"}], "other_minima": [{"uncorrected_energy_over_this_in_hse06_ev": 1.83, "unpaired_electrons": 1, "carriers": "on or beside the defect"}], "unpaired_electrons_tried_in_either_method": [1], "starts": {"HSE06": 2, "r²SCAN": 28}, "largest_force_ev_per_angstrom": 0.027, "relaxed_positions_of_atoms_that_moved_over_0.15_angstrom": {"N19": [3.58, 9.84, 8.92], "N20": [7.05, 7.88, 8.59], "N31": [5.11, 10.61, 7.02], "N47": [2.23, 7.66, 10.15], "Si85": [5.24, 9.47, 8.39], "H113": [10.71, 5.32, 9.91]}}, {"charge": "−1", "unpaired_electrons": 0, "lowest_of_the_charges_tried_at_fermi_levels": "above 2.50 eV", "formation_energy_in_hse06_ev": 3.1, "formation_energy_in_r2scan_ev": 2.46, "correction_included_in_hse06_ev": 0.19, "bonds_of_the_added_H": "Si at 1.54 Å", "unpaired_electrons_tried_in_either_method": [0], "starts": {"HSE06": 1, "r²SCAN": 16}, "largest_force_ev_per_angstrom": 0.04, "relaxed_positions_of_atoms_that_moved_over_0.15_angstrom": {"N13": [10.1, 1.79, 0.39], "N28": [9.38, 1.87, 8.63], "N39": [8.93, 3.93, 0.72], "N52": [6.56, 2.55, 8.24], "Si97": [9.1, 2.66, 10.18], "H113": [8.32, 3.71, 9.36]}}]}